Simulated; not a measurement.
{"formula": "CoNiRh2", "space_group": "I-4m2", "property": "relaxed structure and formation energy", "method": {"name": "r²SCAN", "program": "dft", "known_error": "On magnetic metals in our tests, it missed measured formation enthalpies by 0.08 eV per atom and volumes by 2% on average. Its competing phases and elements may have used any of our builds. Put on one zero, their energies agreed within 0.13 meV per atom in nine of ten, but about one magnetic run in fifty ended in another state."}, "notes": ["A learned potential took the relaxation's first steps, and DFT finished it. No distortion of lower symmetry was looked for, except any that an order of spins or orbitals brings, so the crystal may be unstable against one.", "The hull is built from a list of measured and predicted phases of these elements, in the same method. Most of those were relaxed by a learned potential and then loosely by DFT, which in a few left the potential's cell as it was.", "In our tests the cohesive energies of 22 transition metals missed by 0.4 eV per atom on average, and a compound carries its elements' errors in proportion.", "The states at the Fermi level are averaged over about 0.1 eV.", "A label such as Rh1 counts that element's sites, in the structure's order.", "The formation energy is relative to ferromagnetic fcc Co (lower in r²SCAN than its usual form), ferromagnetic fcc Ni and fcc Rh.", "Our list of phases has no other structure of this formula, so none was compared.", "r²SCAN puts the magnetic metals Cr, Fe and Co too low in energy beside many of their compounds, so one that has been made can seem unstable, most of all where that element is among its competing phases. In our tests, the formation energies of CoSb, Co₂P, Zr₂Co, HfCo₂, FeGe, FeSi and Cr₃Si lay about 0.1 to 0.2 eV per atom above measured ones, but those of Pt's alloys with Cr or Fe (CrPt₃, FePt, FePt₃ and Fe₃Pt) lay about as far below.", "The calculation leaves out spin–orbit coupling, which is strong on Rh, and can change or remove the moments, and with them the order and any gap.", "r²SCAN can give a metal moments that are too large, or that the real one lacks, and can choose the wrong order."], "values": {"formation_energy_eV_per_atom": 0.025, "energy_above_hull_meV_per_atom": 39, "cohesive_energy_eV_per_atom": 5.04, "band_gap_eV": 0.0, "states_at_fermi_level_per_eV_per_atom": 0.81, "unenhanced_sommerfeld_coefficient_mJ_per_K2_per_mol_of_atoms": 1.91, "density_g_per_cm3": 10.64, "volume_Å3_per_atom": 12.62, "magnetic_order": "ferromagnetic", "kind_of_order_is_decided_in_this_method": true, "net_moment_μB_per_formula_unit": 4.9, "dimensions_of_bonding": 3, "is_polar": false, "nearest_neighbours_Å": {"Co–Rh": 2.59, "Ni–Rh": 2.59}, "neighbours": {"Co": "8 Rh (4 at 2.59 and 4 at 2.62 Å) and 4 Ni at 2.62 Å [cuboctahedron]", "Ni": "8 Rh (4 at 2.59 and 4 at 2.62 Å) and 4 Co at 2.62 Å [cuboctahedron]", "Rh1": "4 Co at 2.59 Å, 4 Ni at 2.62 Å and 4 Rh at 2.62 Å [cuboctahedron]", "Rh2": "4 Ni at 2.59 Å, 4 Co at 2.62 Å and 4 Rh at 2.62 Å [cuboctahedron]"}, "shortest_distances_of_other_pairs_Å": {"Co–Co": 3.67, "Ni–Ni": 3.67}, "lowest_mixture_of_other_formulas": [{"formula": "Co7Rh6", "space_group": "R-3m", "share_of_atoms": 0.464, "formation_energy_eV_per_atom": -0.029, "structure_is_from": "our own calculations"}, {"formula": "Ni4Rh", "space_group": "I4/m", "share_of_atoms": 0.312, "formation_energy_eV_per_atom": -0.002, "structure_is_from": "Alexandria"}, {"formula": "Rh", "share_of_atoms": 0.223}], "energy_above_that_mixture_meV_per_atom": 39}, "structure": {"cell": {"a": 3.668, "c": 7.506}, "sites": [["Co", "2a", 0, 0, 0], ["Ni", "2c", 0, 0.5, 0.25], ["Rh", "2b", 0, 0, 0.5], ["Rh", "2d", 0, 0.5, 0.75]], "relaxed_in": "r²SCAN", "before_relaxation": {"source": "a calculated one from the Alexandria database", "space_group": "I-4m2", "cell": {"a": 3.684, "c": 7.531}, "sites": [["Co", "2a", 0, 0, 0], ["Ni", "2c", 0, 0.5, 0.25], ["Rh", "2b", 0, 0, 0.5], ["Rh", "2d", 0, 0.5, 0.75]]}}, "run_times": {"relaxation_and_ground_state": ["The learned potential PET-OMat, first guess at the structure, which DFT may not use (4 atoms): 7 s on 4 vCPUs (AMD EPYC).", "r²SCAN single point, 15 runs: from 4 s (4 atoms, 864 k-points, light settings) to 54 s (8 atoms, 432 k-points, spin-polarised, light settings) on 4 vCPUs, summing to 5.0 min.", "r²SCAN single point, 13 runs (8 atoms, spin-polarised): from 13 s to 64 s (both of those: 512 k-points, light settings) on 16 vCPUs (Intel Xeon), summing to 7.4 min.", "r²SCAN relaxation (4 atoms, 800 k-points, spin-polarised, 5 steps): 30 s on 4 vCPUs (Intel Xeon).", "r²SCAN relaxation, 6 runs (spin-polarised): from 20 s (8 atoms, 384 k-points, 6 steps) to 45 s (8 atoms, 900 k-points, 6 steps) on 16 vCPUs (Intel Xeon), summing to 3.5 min.", "r²SCAN single point with band energies (4 atoms, 3,888 k-points, bands at 336 k-points, spin-polarised): 25 s on 16 vCPUs (Intel Xeon).", "Together these used 3.4 vCPU-hours."]}}